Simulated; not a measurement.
{"conductor": "W (bcc)", "boundary": "Σ3 (55-1)/(117)[1-10] asymmetric tilt boundary", "disorientation_deg": 60.0, "series": ["The resistance of grain boundaries in W (bcc): the misorientation of the (111) twin, on other planes through [1-10]", "The resistance of the Σ3 (55-1)/(117)[1-10] asymmetric tilt boundary in cubic conductors"], "method": "Landauer transmission at zero bias between two semi-infinite perfect crystals, from plane-wave PAW DFT in our DFT code, in r²SCAN, PBEsol, LAK (the meta-GGA of Lebeda, Aschebrock and Kümmel) and PBEsol+SOC (with spin–orbit coupling), all on one structure. The junction's potential comes from a slab of 223 atoms, with about 15 Å or more of each crystal, k-points that span 38 Å or more, a Gaussian smearing of 0.1 eV and no search for lower electronic states. Each crystal's potential comes from a bulk run of its own. The plane waves fade out smoothly around 330 eV in r²SCAN, 330 eV in PBEsol, 570 eV in LAK and 330 eV in PBEsol+SOC. The conductance per area, G, is averaged over the electrons' energies at 300 K, with the atoms at rest, and is summed over 419 inequivalent k-points in r²SCAN, which the program refined. With G₁ and G₂ the perfect crystals' ballistic conductances, the specific resistance is 1/G − (1/G₁ + 1/G₂)/2, a formula that takes the arriving electrons' directions to be randomised. 1 fΩ m² is 10⁻¹⁵ Ω m². In r²SCAN, PBEsol, LAK and PBEsol+SOC we left out the program's second self-consistent run, at 300 K and on refined k-points.", "structure_found_by": "The clean boundary is flat, ordered and at 0 K. 3,632 trials on interatomic potentials, ranked by the learned potential PET-MAD, proposed its forms. r²SCAN relaxed the best in a periodic bicrystal, whose boundaries are about 13 Å apart, and this is the lowest that ended soundly, or the simplest that ties with it. It was then set between two perfect crystals at r²SCAN's lattice, which were held at the offset of that bicrystal's grains, and r²SCAN relaxed the 20 Å between them again, in a slab with about 7 Å or more of each.", "tests": "On 15 ordered grain boundaries in 11 conductors, 25 Å of each crystal in the slab changed the resistance by at most 0.5%. Relaxing a region about 10 Å thicker around each of those boundaries changed its resistance by at most 2%. As a second code, SIESTA with TBtrans repeated 200 of our smaller ordered boundaries in PBEsol, on the same structures and by the same formula. Of those, 95 had a guest, and 183 were drawn at random. It gave no result on 2 more. Our DFT code's whole resistance differed from SIESTA's by a median 1.3%, and by at most 20%.", "lab_check": "This method missed its lab check. As a share of what measured polycrystals show for each boundary crossed, which is itself uncertain by up to twofold, the median resistance of clean coincidence boundaries was about 90% in Al, 20% in Cu and 20% in Ni. Against less certain measurements it was about 50% in Au and 80% in Mo. Aluminium's coherent twin resisted 9 times as much as in its one measurement, in each of two programs. Earlier studies by this method missed too, as real boundaries in bulk metals resisted more than the calculated ones.", "doubts": ["Some of these results are doubtful; see the notes after them."], "results": {"r²SCAN": {"specific_resistance_fOhm_m2": 1.57, "conductance_per_fOhm_m2": 0.3623, "perfect_crystal's_ballistic_conductance_per_fOhm_m2": {"lower grain": 0.809, "upper grain": 0.879}, "percent_of_channels_reflected": {"lower grain": 55.2, "upper grain": 58.8}, "percent_that_must_reflect_for_want_of_a_channel_at_the_same_wavevector_of_this_cell": {"lower grain": 9.0, "upper grain": 16.0}, "program's_estimate_of_the_k_sum's_error_in_the_conductance_percent": 0.8}, "PBEsol": {"specific_resistance_fOhm_m2": 1.44, "conductance_per_fOhm_m2": 0.3968, "perfect_crystal's_ballistic_conductance_per_fOhm_m2": {"lower grain": 0.891, "upper grain": 0.961}, "percent_of_channels_reflected": {"lower grain": 55.5, "upper grain": 58.7}, "percent_that_must_reflect_for_want_of_a_channel_at_the_same_wavevector_of_this_cell": {"lower grain": 9.0, "upper grain": 15.0}, "program's_estimate_of_the_k_sum's_error_in_the_conductance_percent": 0.8}, "LAK": {"specific_resistance_fOhm_m2": 1.88, "conductance_per_fOhm_m2": 0.3095, "perfect_crystal's_ballistic_conductance_per_fOhm_m2": {"lower grain": 0.704, "upper grain": 0.775}, "percent_of_channels_reflected": {"lower grain": 56.0, "upper grain": 60.1}, "percent_that_must_reflect_for_want_of_a_channel_at_the_same_wavevector_of_this_cell": {"lower grain": 9.0, "upper grain": 18.0}, "program's_estimate_of_the_k_sum's_error_in_the_conductance_percent": 0.8}, "PBEsol+SOC": {"specific_resistance_fOhm_m2": 1.74, "conductance_per_fOhm_m2": 0.3323, "perfect_crystal's_ballistic_conductance_per_fOhm_m2": {"lower grain": 0.759, "upper grain": 0.815}, "percent_of_channels_reflected": {"lower grain": 56.2, "upper grain": 59.2}, "percent_that_must_reflect_for_want_of_a_channel_at_the_same_wavevector_of_this_cell": {"lower grain": 12.0, "upper grain": 18.0}, "program's_estimate_of_the_k_sum's_error_in_the_conductance_percent": 0.8}}, "range_across_methods_as_percent_of_their_mean": 26.4, "resistivity_that_one_such_boundary_across_a_line_every_10_nm_would_add_uOhm_cm": {"r²SCAN": 15.7, "PBEsol": 14.4, "LAK": 18.8, "PBEsol+SOC": 17.4}, "copper_calculated_likewise": {"boundary": "Σ5 (210)[001] symmetric tilt boundary", "specific_resistance_fOhm_m2": {"r²SCAN": 0.142, "PBEsol": 0.14, "LAK": 0.146}, "this_boundary's_over_that": {"r²SCAN": 11, "PBEsol": 10, "LAK": 13}}, "the_boundary": {"about": "In r²SCAN, for the clean boundary in the periodic bicrystal. A bond joins atoms within 3.83 Å. An atom is disturbed if its neighbours lie, as a root mean square, over a tenth of the shortest bond from their places in either grain.", "lattice_constants_A": [3.169, 3.169, 3.169], "energy_J_m2": 2.033, "excess_volume_A3_per_A2": 0.23, "repeat's_area_A2": 71.7, "the_boundary's_plane_is": "no mirror or glide plane", "disturbed_atoms_per_nm2": 32.1, "net_bonds_missing_per_nm2": 16.7, "shortest_distances_A": {"bicrystal": {"W–W": 2.51}, "bulk": {"W–W": 2.74}}}, "its_electrons": {"method": "r²SCAN", "percent_reflected_at_0.15_eV_below_the_Fermi_level_at_it_and_0.15_eV_above": [56, 57, 59], "least_and_most_Bader_charge_e": {"between_the_crystals": {"W": [-0.22, 0.14]}, "in_the_lower_crystal": {"W": 0.02}}}, "structure": {"repeat_in_the_plane_A": [[4.4816, 0.0, 0.0], [2.2408, 16.0026, 0.0]], "lower_crystal": {"fills_the_heights_below_A": 2.709, "vectors_A": [[-4.4816, 0.0, 0.0], [2.2408, -16.0026, 0.0], [-2.2408, 1.5689, 0.2219]], "atoms_A": [["W", 4.482, 16.003, 5.926]]}, "atoms_between_A": [["W", 2.241, 10.041, 2.817], ["W", 4.482, 11.608, 3.037], ["W", 2.241, 13.176, 3.256], ["W", 4.482, 14.744, 3.482], ["W", 4.482, 0.306, 3.704], ["W", 2.241, 1.873, 3.927], ["W", 4.482, 3.442, 4.151], ["W", 2.241, 5.009, 4.37], ["W", 4.482, 6.576, 4.592], ["W", 2.241, 8.145, 4.818], ["W", 4.482, 9.712, 5.034], ["W", 2.241, 11.286, 5.255], ["W", 4.482, 12.856, 5.48], ["W", 2.241, 14.428, 5.706], ["W", 2.241, -0.006, 5.925], ["W", 4.482, 1.568, 6.152], ["W", 2.241, 3.135, 6.374], ["W", 4.482, 4.7, 6.595], ["W", 2.241, 6.275, 6.821], ["W", 4.482, 7.841, 7.033], ["W", 2.241, 9.405, 7.255], ["W", 4.482, 10.979, 7.481], ["W", 2.241, 12.546, 7.692], ["W", 4.482, 14.112, 7.921], ["W", 2.241, 15.688, 8.143], ["W", 2.241, 1.25, 8.352], ["W", 4.482, 2.816, 8.598], ["W", 2.241, 4.393, 8.803], ["W", 4.482, 5.941, 9.037], ["W", 2.241, 7.516, 9.261], ["W", 4.482, 9.097, 9.454], ["W", 2.241, 10.641, 9.694], ["W", 4.482, 12.213, 9.913], ["W", 2.241, 13.8, 10.107], ["W", 4.482, 15.34, 10.348], ["W", 4.482, 0.922, 10.621], ["W", 2.241, 2.548, 10.742], ["W", 4.482, 4.057, 11.033], ["W", 2.241, 5.608, 11.338], ["W", 4.482, 7.274, 11.378], ["W", 2.241, 8.764, 11.693], ["W", 4.482, 10.308, 12.006], ["W", 2.241, 11.982, 12.024], ["W", 4.482, 13.465, 12.345], ["W", 2.241, 0.813, 12.612], ["W", 2.241, 14.966, 12.654], ["W", 4.482, 5.594, 13.243], ["W", 2.241, 3.556, 13.399], ["W", 2.241, 10.312, 13.896], ["W", 4.482, 1.356, 13.977], ["W", 4.482, 8.255, 14.069], ["W", 4.482, 15.102, 14.491], ["W", 2.241, 6.012, 14.614], ["W", 2.241, 12.958, 14.737], ["W", 4.482, 3.779, 15.057], ["W", 4.482, 10.73, 15.269], ["W", 2.241, 1.643, 15.493], ["W", 2.241, 8.481, 15.699], ["W", 2.241, 15.433, 15.928], ["W", 4.482, 6.338, 16.145], ["W", 4.482, 13.208, 16.339], ["W", 2.241, 4.143, 16.595], ["W", 2.241, 11.044, 16.803], ["W", 4.482, 1.938, 17.058], ["W", 4.482, 8.847, 17.249], ["W", 4.482, 15.745, 17.492], ["W", 2.241, 6.646, 17.705], ["W", 2.241, 13.546, 17.918], ["W", 4.482, 4.452, 18.139], ["W", 4.482, 11.355, 18.353], ["W", 2.241, 2.252, 18.598], ["W", 2.241, 9.158, 18.791], ["W", 4.482, 0.05, 19.03], ["W", 4.482, 6.962, 19.254], ["W", 4.482, 13.855, 19.461], ["W", 2.241, 4.763, 19.692], ["W", 2.241, 11.664, 19.911], ["W", 4.482, 2.564, 20.142], ["W", 4.482, 9.466, 20.354], ["W", 2.241, 0.368, 20.581], ["W", 2.241, 7.272, 20.801], ["W", 2.241, 14.171, 21.023], ["W", 4.482, 5.08, 21.247], ["W", 4.482, 11.977, 21.466], ["W", 2.241, 2.877, 21.697], ["W", 2.241, 9.779, 21.908], ["W", 4.482, 0.68, 22.134]], "upper_crystal": {"fills_the_heights_above_A": 22.243, "vectors_A": [[4.4816, 0.0, 0.0], [2.2408, 16.0026, 0.0], [0.0, 6.9031, 0.2219]], "atoms_A": [["W", 2.241, 16.055, 19.025]]}}, "notes_on_the_results": {"doubts": ["In the transmission's longer slab r²SCAN leaves a force of 0.11 eV/Å on a relaxed atom."]}, "run_times": ["r²SCAN relaxation between two leads, in our DFT code (151 atoms): 21 s on one H100.", "r²SCAN transmission in our DFT code (223 atoms): 479 s on one H100.", "PBEsol transmission in our DFT code (223 atoms): 400 s on one H100.", "LAK transmission in our DFT code (223 atoms): 536 s on one H100.", "PBEsol+SOC transmission in our DFT code (223 atoms): 2,822 s on one H100."]}